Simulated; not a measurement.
{"formula": "YAu6In", "space_group": "Pmm2", "property": "Mössbauer parameters", "of": {"nucleus": "197Au"}, "method": {"name": "r²SCAN", "program": "dft", "known_error": "Those of linear gold(I) were 11 to 38% too small, and those of square-planar gold(III) up to 1.9 mm/s off, most of all where the measured one is near zero."}, "notes": ["Spin–orbit coupling is left out, which can move the gradients at and beside Au and In. In our tests it moved some heavy elements' by next to nothing, and Bi's in Bi₂Se₃ by over half.", "Where the asymmetry is near 1, the signs and Vzz's axis say little.", "The line was fitted to shifts from −1.47 to +2.45 mm/s, so one outside that range may be further off."], "structure": {"cell": {"a": 5.015, "b": 5.879, "c": 5.168}, "sites": [["Y", "1a", 0, 0, 0], ["Au", "1b", 0, 0.5, 0.0021], ["Au", "1c", 0.5, 0, 0.6807], ["Au", "2g", 0, 0.2584, 0.5007], ["Au", "2h", 0.5, 0.2504, 0.1859], ["In", "1d", 0.5, 0.5, 0.6914]], "relaxed_in": "r²SCAN", "starting_structure": "a calculated one from the Open Quantum Materials Database"}, "values": {"sites": {"Au1": {"isomer_shift_mm_per_s": null, "quadrupole_splitting_mm_per_s": 3.1, "Vzz_1e21_V_per_m2": 27.5, "asymmetry": 0.63, "Vzz_axis": "along b (towards a neighbouring Y)"}, "Au2": {"isomer_shift_mm_per_s": null, "quadrupole_splitting_mm_per_s": 1.21, "Vzz_1e21_V_per_m2": 9.92, "asymmetry": 0.99}, "Au3": {"isomer_shift_mm_per_s": null, "quadrupole_splitting_mm_per_s": -0.48, "Vzz_1e21_V_per_m2": -4.27, "asymmetry": 0.56, "Vzz_axis": "towards a neighbouring Au"}, "Au4": {"isomer_shift_mm_per_s": null, "quadrupole_splitting_mm_per_s": 0.79, "Vzz_1e21_V_per_m2": 7.43, "asymmetry": 0.15, "Vzz_axis": "along a"}}}, "ground_state": {"method": "r²SCAN", "program": "dft", "energy_above_hull_meV_per_atom": 41, "magnetic_order": "none"}, "notes_on_the_results": {"notes": ["The parameters are for atoms at rest. Velocities are for the γ ray of 77.3 keV. The splitting has the sign of eQVzz, for the ground level's tabulated quadrupole moment Q of +547 mb (Stone, IAEA, INDC(NDS)-0833, 2021). A site's number counts its element's sites in the structure's order.", "At Au1 the isomer shift comes out as +2.60 mm/s.", "At Au2 the isomer shift comes out as +1.50 mm/s.", "At Au2 the asymmetry is so near 1 that the quadrupole splitting and Vzz have no sign.", "At Au3 the isomer shift comes out as +1.94 mm/s.", "At Au4 the isomer shift comes out as +1.64 mm/s.", "By Löwdin's projections in the DFT code, Au1's d orbitals hold 9.70 electrons, and dxy + dx²−y² − (dxz + dyz)/2 − dz² is +0.04, with z along the axis of Vzz; Au2's d orbitals hold 9.69 electrons, and dxy + dx²−y² − (dxz + dyz)/2 − dz² is −0.01, with z along the axis of Vzz; Au4's d orbitals hold 9.70 electrons, and dxy + dx²−y² − (dxz + dyz)/2 − dz² is +0.01, with z along the axis of Vzz. These counts move charge from anions to cations, so they compare only between sites with like neighbours, and to about 0.03 electron. A positive imbalance makes Vzz more positive, but uneven p orbitals, which aren't counted, often outweigh it.", "The isomer shift is against a source in Pt, from the density at the nucleus by a straight line that is fitted to the measured shifts of 12 sites. It misses those by nearly a fifth of their range, so the shift isn't given as a value.", "The remaining notes are on the crystal's structure and ground state.", "Another structure of this formula, one from Alexandria in space group C2/m, lies 12 meV per atom below the crystal."]}, "run_times": {"this_property": ["r²SCAN single point with electric field gradients (8 atoms, 2,592 k-points): 3.6 min on 4 vCPUs (Intel Xeon).", "r²SCAN single point with electric field gradients on a coarser k-mesh as a check (8 atoms, 1,260 k-points): 72 s on 4 vCPUs (Intel Xeon).", "r²SCAN single point (8 atoms, 588 k-points): 1.8 min on 4 vCPUs (Intel Xeon).", "Together these used 26 vCPU-minutes."]}}